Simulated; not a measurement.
{"formula": "SrCa4P8", "space_group": "C2/m", "property": "quasiparticle band gap", "method": {"name": "G₀W₀ from r²SCAN, without phonons or spin–orbit coupling, but for the values that name the coupling", "program": "dft", "known_error": "In our tests on 44 semiconductors without heavy atoms, none an oxide, G₀W₀ from r²SCAN missed the measured band gap by 0.15 eV on average, and was more often too wide."}, "notes": ["For the gap with spin–orbit coupling, each band edge is moved as the coupling moves it in r²SCAN.", "The DFT code gives the quasiparticle levels, and our own scripts extrapolate them in plane waves and k-points and interpolate them onto a denser mesh of k-points.", "Coordinates of k are in the reciprocal axes of the conventional cell."], "values": {"band_gap_eV": 2.16, "gap_type": "direct, or nearly so", "valence_top_at": "near k = (0.67, 0, −0.33)", "conduction_bottom_at": "near k = (0.67, 0, −0.33)", "least_direct_gap_eV": 2.16, "numerical_error_eV": 0.06, "quasiparticle_weight_at_valence_top": 0.75, "quasiparticle_weight_at_conduction_bottom": 0.78, "gap_between_the_same_states_in_r²SCAN_eV": 1.41, "gap_between_the_same_states_with_bare_exchange_eV": 7.3, "band_gap_with_spin_orbit_eV": 2.16, "least_direct_gap_with_spin_orbit_eV": 2.16}, "structure": {"cell": {"a": 6.993, "b": 11.929, "c": 7.545, "beta": 107.18}, "sites": [["Sr", "2a", 0, 0, 0], ["Ca", "4g", 0, 0.3262, 0], ["Ca", "4h", 0, 0.1645, 0.5], ["P", "4i", 0.2805, 0, 0.7425], ["P", "4i", 0.4486, 0, 0.3386], ["P", "8j", 0.2221, 0.3453, 0.7332]], "relaxed_in": "r²SCAN", "starting_structure": "a calculated one, made by putting other elements into a structure from the Materials Project or the Crystallography Open Database and relaxing it with the learned potential PET-OMat"}, "ground_state": {"method": "r²SCAN", "program": "dft", "energy_above_hull_meV_per_atom": 7, "band_gap_eV": 1.41, "magnetic_order": "none"}, "notes_on_the_results": {"notes": ["Other k-points, in another valley or along a flat band, lie so near an edge in energy that whether the gap is direct is too close to tell. Taken at face value, the conduction band is 0.04 eV higher at a point near k = (0.33, 1, 0) than at a point near k = (0.67, 0, −0.33).", "On 48 k-points, with the screening and the empty bands cut off at 100 eV, G₀W₀'s gap is an unconverged 2.12 eV. Extrapolating the mesh, from 24 and 48 points, changes that by 0.00 eV. Extrapolating the basis, by runs with harder PAW files and cutoffs of up to 260 eV on a coarser mesh, and by a remainder that is fitted to higher cutoffs in small cells, changes it by +0.04 eV. An edge lies between the mesh's points, where the correction is interpolated. The numerical error is about ±0.06 eV, mostly from the basis.", "Spin–orbit coupling changes r²SCAN's gap by under 0.02 eV."]}, "run_times": {"this_property": ["G₀W₀@r²SCAN quasiparticle energies with their ground state, 3 runs (13 atoms): from 38 s (24 k-points, 728 bands, 100 eV screening cutoff) to 1.9 min (4 k-points, 2,907 bands, 260 eV screening cutoff) on 16 vCPUs (Intel Xeon), summing to 4.2 min.", "G₀W₀@r²SCAN quasiparticle energies with their ground state, 3 runs (13 atoms, 4 k-points): from 32 s (728 bands, 100 eV screening cutoff) to 2.1 min (1,492 bands, 165 eV screening cutoff) on 4 vCPUs (Intel Xeon), summing to 3.5 min.", "r²SCAN single point with band energies, 2 runs (13 atoms, 32 k-points): 16 s (bands at 4 k-points) and 32 s (bands at 21 k-points) on 4 vCPUs (Intel Xeon).", "r²SCAN+SOC single point with band energies (13 atoms, 32 k-points, with a search for the band edges over many further k-points): 19 s on 16 vCPUs (Intel Xeon).", "Together these used 89 vCPU-minutes."]}}